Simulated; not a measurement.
{"formula": "NaH3Se2O6", "space_group": "P2_1/c", "property": "large polarons", "method": {"name": "r²SCAN, by Fröhlich's model and Feynman's solution of it, from the band masses, the Born charges and the vibrations at Γ", "program": "dft", "known_error": "In our tests on six simple semiconductors and halides, the electrons' coupling lay within 20% of the value that follows from measurements in five (listed by Devreese, arXiv:cond-mat/0004497) and was half of it in CuCl (whose measured phonon we took from memory), and holes, edges of d or f bands and compounds of Pb, Bi or Po weren't tested."}, "notes": ["Spin–orbit coupling is left out. Where an edge is made of the levels of Se, other than s levels, it can change that carrier's mass severalfold, and the other values change with the mass.", "Masses are in electron masses, at the polar phonons' energy from each band edge, and α is the Fröhlich coupling. The model leaves out short-range forces, which can trap a carrier whatever its α.", "Here k is in the reciprocal vectors of the cell that is given.", "The remaining notes are on the crystal's structure and ground state.", "The gap in r²SCAN is typically 20 to 30% too narrow, by our tests."], "caution": "Some of these results are doubtful; see the notes after them.", "values": {"electron_frohlich_coupling": null, "electron_polaron_binding_meV": null, "electron_polaron_mass_m_e": null, "hole_frohlich_coupling": null, "hole_polaron_binding_meV": null, "hole_polaron_mass_m_e": null, "mean_longitudinal_polar_phonon_meV": null}, "structure": {"cell": {"a": 5.804, "b": 4.853, "c": 11.564, "beta": 118.19}, "sites": [["Na", "2a", 0, 0, 0], ["H", "2b", 0.5, 0, 0], ["H", "4e", 0.2774, 0.0424, 0.6653], ["Se", "4e", 0.3274, 0.6195, 0.832], ["O", "4e", 0.1463, 0.7089, 0.1936], ["O", "4e", 0.332, 0.6741, 0.4531], ["O", "4e", 0.3519, 0.2099, 0.6415]], "relaxed_in": "r²SCAN", "starting_structure": "a calculated one from the Materials Cloud three-dimensional crystals database, as copied in the data set Massive Atomic Diversity"}, "ground_state": {"method": "r²SCAN", "program": "dft", "energy_above_hull_meV_per_atom": 0, "magnetic_order": "none"}, "notes_on_the_results": {"notes": ["A vibration at Γ is imaginary, at 738i cm⁻¹, so the crystal would distort. That vibration's kinetic energy is 73% H and 20% O.", "ε∞ is 2.79. What follows is for the undistorted crystal, and leaves out any vibration that stays imaginary with the long wave's own field. By the others, 1/ε∞ − 1/ε₀, as a mean over directions, is 0.812, which is over 1/ε∞, as it can be only in an unstable crystal. The longitudinal polar modes that screen most lie between 2 and 110 meV. One mean stands for them only roughly. Of all this, only ε∞ counts as a value.", "Electrons, at a point near k = (0.5, 0.2, 0): the conductivity mass is 1.6, and α uses ⟨√m⟩² = 1.6. Summed over the polar modes, α is 48.03, and with a mean phonon of 13 meV the length √(ħ/2mω) is 13.4 Å. The polaron is bound by 3280 meV, and its mass is 69000. With the band's anisotropy, the coupling is taken to add to the polaron's mass as α = 38.89 would in a round band. The polaron's binding and mass are unsure, since so strongly coupled a carrier may well trap itself and hop, which a large polaron's model doesn't describe. None of these numbers for the electrons counts as a value, since the crystal would distort.", "Holes, at the zone-boundary point k = (0, 0.5, 0.5): the conductivity mass is 3.7, and α uses ⟨√m⟩² = 4.4, over 2 bands. Summed over the polar modes, α is 65.88, and with a mean phonon of 16 meV the length √(ħ/2mω) is 7.5 Å. The polaron is bound by 7190 meV, and its mass is 2200000. With the band's anisotropy, the coupling is taken to add to the polaron's mass as α = 73.39 would in a round band. The bands' mixing, which is left out, would make the polaron heavier. By direction and band, the masses run from about 1.5 to 20 or more, so one mass stands for them only roughly. The polaron's binding and mass are unsure, since so strongly coupled a carrier may well trap itself and hop, which a large polaron's model doesn't describe. None of these numbers for the holes counts as a value, since the crystal would distort, and since in r²SCAN another valley at Γ, or a flat stretch of the band, lies within 0.05 eV of their edge, and the model leaves that out."]}, "run_times": {"this_property": ["r²SCAN DFPT Γ-point phonons, permittivity and Born charges with their ground state (24 atoms, 36 k-points, further k-points of its own for the field's response): 44 s on 16 vCPUs (AMD EPYC).", "r²SCAN single point with band energies, 2 runs (24 atoms, 36 k-points): 12 s (bands at 196 k-points) and 13 s (bands at 105 k-points) on 16 vCPUs (AMD EPYC).", "r²SCAN single point with band energies, 3 runs (24 atoms, 36 k-points, bands at 5 k-points): 11 to 12 s each on 4 vCPUs (AMD EPYC), summing to 35 s.", "Together these used 21 vCPU-minutes."]}}